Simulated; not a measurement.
{"formula": "Ag3RhCl8", "space_group": "C222", "property": "magnetic ground state among collinear orders", "method": {"name": "r²SCAN+rVV10", "program": "dft", "known_error": "On oxides and halides that come out as metals without a U in our tests, it told rightly whether a magnet has a net moment or is an antiferromagnet in 25 of 44, and gave moments to 32 of 38 that have no magnetic order. Its competing phases and elements may have used any of our builds. Put on one zero, their energies agreed within 0.13 meV per atom in nine of ten, but about one magnetic run in fifty ended in another state."}, "notes": ["The moments are spins alone, and a site's is that within a sphere whose radius is about 0.4 of its atom's shortest bond.", "A label such as Ag1 counts that element's sites, in the structure's order.", "Without a U, r²SCAN+rVV10 can turn an insulating oxide or halide with moments into a metal.", "r²SCAN+rVV10 can give a metal moments that are too large, or that the real one lacks, and can choose the wrong order."], "caution": "Some of these results are doubtful; see the notes after them.", "values": {"magnetic_order": "antiferromagnetic", "kind_of_order_is_decided_in_this_method": true, "net_moment_μB_per_formula_unit": 0.0, "site_moments_μB": {"Ag1": [0.33, -0.33], "Rh": [0.1, -0.1], "Cl1": [0.13, -0.13], "Cl3": [0.05, -0.05]}, "list_of_orders": [{"order": "the ground state's order (spins opposed in half of the Ag1–Ag1 pairs at 6.44 Å and none at 7.50 Å)", "energy_meV_per_magnetic_atom": -5.2}, {"order": "parallel spins", "energy_meV_per_magnetic_atom": 0}, {"order": "spins opposed in all of the Ag1–Ag1 pairs at 6.44 Å and none at 7.50 Å", "energy_meV_per_magnetic_atom": 2.7}, {"order": "spins opposed in all of the Ag1–Ag1 pairs at 6.44 Å and all at 7.50 Å", "energy_meV_per_magnetic_atom": 4.0}]}, "structure": {"cell": {"a": 6.979, "b": 10.821, "c": 7.497}, "sites": [["Ag", "2a", 0, 0, 0], ["Ag", "4k", 0.25, 0.25, 0.7523], ["Rh", "2d", 0, 0, 0.5], ["Cl", "4g", 0, 0.2267, 0], ["Cl", "4h", 0, 0.2161, 0.5], ["Cl", "8l", 0.2401, -0.0028, 0.7174]], "relaxed_in": "r²SCAN+rVV10", "starting_structure": "a calculated one from the Alexandria database"}, "ground_state": {"method": "r²SCAN+rVV10", "program": "dft", "energy_above_hull_meV_per_atom": 21}, "notes_on_the_results": {"notes": ["By their coarse meshes of k-points, the list's energies can be several meV off.", "Spins are opposed in half of the Ag1–Ag1 pairs at 6.44 Å and in all at 6.98 Å. The spins form alternating (110) layers, 5.9 Å apart. With its spins parallel, the net moment is 1.13 μB per formula unit, which counts the spin outside the spheres too.", "This is the lowest state found from ten collinear starts. The list's distances and energies, per magnetic atom, are from rougher runs with fewer k-points, on the structure relaxed from parallel spins. With the full k-points, and relaxed only where that promised a gain, this state lies 4.8 meV per magnetic atom below parallel spins. Relaxing this order promised next to no gain, so its structure is the one to which the parallel start relaxed. The list leaves out further states, from +6.6 up. The atoms that count as magnetic here are 1/3 of the Ag."]}}